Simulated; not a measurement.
{"material": "A free film of β (C2/m) Ga2O3 with (100) faces, 6 layers of cations thick, in a 2×1 cell, at its crystal's own lattice, bare, doped with 1 × (2 N for O and 1 O vacancy) in the cell", "series": ["A free film of β (C2/m) Ga2O3 with (100) faces, 6 layers of cations thick, in a 2×1 cell, at its crystal's own lattice, bare, doped with 1 × (a dopant's neutral group) in the cell. What changes is the dopant."], "method": "Plane-wave PAW DFT in VASP 6.6.1, with static nuclei and a 600 eV cutoff, on a neutral periodic film of Ga24O33N2 with 14 Å of vacuum and a dipole correction. It was cut from the crystal's r²SCAN+rVV10 structure (indexed on a cell of 12.246, 3.042 and 5.813 Å at 90.0°, 103.8° and 90.0°), with a face of 6.084 × 5.813 Å at 90.0°. Energies are on a 3×3 k-mesh. Levels are on a 3×4 one with Γ, which can miss a band's edge, and so are HSE06's energies, as differences from r²SCAN+rVV10's. One-shot HSE06 is HSE06's energy and levels on r²SCAN+rVV10's orbitals, without self-consistency. There is no vibrational energy, substrate or electrode. The cell has 24 cation sites, 4 in each layer, so the dopants aren't dilute. At each depth the learned potential PET-MAD, with an electrostatic term of ours, searched their sites and surroundings, from the undoped film's r²SCAN+rVV10 structure. The dopants stay in the named layers of cations, or for an anion beside them, and anything that only balances their charge may lie about a layer further. The middle is only 2 layers under a face's, so it isn't the bulk. It is both central layers, which dopants may share, so the sign of the vacuum's step there can depend on which the search took. r²SCAN+rVV10 relaxed the lowest few, with every atom free and steps from PET-MAD, and the other functionals' values are single points on the lowest that keeps the phase, or failing that the lowest. For the solution energy the undoped film takes up 2 NH3 and gives off 3 H2O, with molecules as free ones at 0 K. By our own mark, a doped film keeps its phase if the bonds of the half of its cations that lie furthest from the dopants are, as vectors, within 0.16 Å of the undoped film's on average.", "known_errors": ["r²SCAN+rVV10's segregation energies, against 4 estimated from annealed surfaces (Y in ZrO2 and Al2O3, Ca in MgO and Mg in Al2O3): 143% off on average (our mark is 50%), and 3 are too large in size; 4 of 4 have the right sign. This missed our marks. Their trends across dopants, and the solution energies, are unchecked.", "The crystals' ionisation energies in HSE06, one-shot or self-consistent, against 9 from photoemission on oxides and GaN: 7% off on average (our mark is 10%), and 3 are too large in size; the changes between them are 71% off (mark 50%), and 24 of 27 go the right way. This missed our marks.", "A search with twice the effort, from another seed, found a lower form, by over 0.05 eV a cell, in 3 of 35 of the dopants' depths that keep their phase. The largest gain was 1.05 eV a cell, or 70% of their mean solution energy.", "In PBEsol, Quantum ESPRESSO's energies for each area differ from VASP's by 1.1% on average, in 82 of our bare films.", "On average over the 11 of our bare Ga2O3 films that had both, one-shot HSE06 differs from self-consistent HSE06 by 0.3% in the energy for each area, +0.09 eV (+1.2%) in the ionisation energy and +0.02 eV (+0.5%) in the gap.", "A dopant's own empty level may be further off. One-shot gaps are wider than self-consistent ones by 10% in TiO2, 32% in CeO2, and within 5% of them in our other compounds that had both.", "A doped film often has several nearly tied forms, and which is lowest can change the vacuum's step by 1 eV, or as much as its whole size."], "doubts": ["Some of these results are doubtful; see the notes after them."], "thickness_at_the_crystal's_density_nm": 1.78, "segregation_energy_eV_per_N": {"about": "The film's energy with the dopants there, over that with them in its middle.", "in the top layer": {"r²SCAN+rVV10": -0.033, "r²SCAN": 0.028, "PBEsol": 0.053, "LDA": -0.055, "one-shot HSE06": 0.045, "methods_agree_on_the_sign": "no"}, "in the second layer": {"r²SCAN+rVV10": 0.37, "r²SCAN": 0.379, "PBEsol": 0.31, "LDA": 0.279, "one-shot HSE06": 0.337, "methods_agree_on_the_sign": "yes"}}, "about_the_edges": "Against the vacuum beside each face. The film's own edges are its last filled and first empty levels, wherever in the film they lie.", "the_undoped_film's_own_edges_eV": {"r²SCAN+rVV10": {"top": {"ionisation_energy": 7.34, "electron_affinity": 4.44}, "bottom": {"ionisation_energy": 7.34, "electron_affinity": 4.44}, "gap": 2.9}, "one-shot HSE06": {"top": {"ionisation_energy": 8.18, "electron_affinity": 4.12}, "bottom": {"ionisation_energy": 8.18, "electron_affinity": 4.12}, "gap": 4.05}}, "about_the_sites": "Coordinations are Hoppe's effective ones, with their weighted bond lengths, and charges are Bader's. A vacancy's place is the undoped film's O site that is left over when the others are paired with the doped film's anions. Those often move so that two or more sites share the vacancy, and another of them, a few Å away, could then as well have been given.", "with_the_dopants": {"in the top layer": {"search": "PET-MAD relaxed 857 starts, of which 0 left the phase, and r²SCAN+rVV10 relaxed 2. The others ended +0.29 eV from this one.", "r²SCAN+rVV10_change_in_the_bonds_far_from_them_A": 0.0, "that_change_in_each_layer_from_the_top_A": [0.65, 0.06, 0.01, 0.0, 0.0, 0.0], "solution_energy_eV_per_N": {"r²SCAN+rVV10": 2.367, "r²SCAN": 2.304, "PBEsol": 1.998, "LDA": 2.198, "one-shot HSE06": 2.075, "methods_agree_on_the_sign": "yes"}, "change_from_the_undoped_film_in_the_top's_vacuum_over_the_bottom's_eV": {"r²SCAN+rVV10": 0.77, "r²SCAN": 0.77, "PBEsol": 0.62, "LDA": 0.61}, "the_film's_own_edges_eV": {"r²SCAN+rVV10": {"top": {"ionisation_energy": 6.57, "electron_affinity": 5.14}, "bottom": {"ionisation_energy": 5.8, "electron_affinity": 4.36}, "gap": 1.43}, "one-shot HSE06": {"top": {"ionisation_energy": 7.25, "electron_affinity": 4.83}, "bottom": {"ionisation_energy": 6.48, "electron_affinity": 4.05}, "gap": 2.42}}, "r²SCAN+rVV10_sites": [{"what": "N", "depth_under_the_top_layer_A": -0.68, "as": "1 N on 3 cations at 1.87 Å, -1.48 e"}, {"what": "O vacancy", "depth_under_the_top_layer_A": -0.58, "distances_to_those_before_A": [2.19]}, {"what": "N", "depth_under_the_top_layer_A": -0.81, "distances_to_those_before_A": [3.67, 3.05], "as": "1 N on 3 cations at 1.87 Å, -1.51 e"}]}, "in the second layer": {"search": "PET-MAD relaxed 796 starts, of which 0 left the phase, and r²SCAN+rVV10 relaxed 2. The others ended +0.20 eV from this one.", "r²SCAN+rVV10_change_in_the_bonds_far_from_them_A": 0.01, "that_change_in_each_layer_from_the_top_A": [0.14, 0.64, 0.09, 0.03, 0.01, 0.0], "solution_energy_eV_per_N": {"r²SCAN+rVV10": 2.77, "r²SCAN": 2.655, "PBEsol": 2.255, "LDA": 2.532, "one-shot HSE06": 2.368, "methods_agree_on_the_sign": "yes"}, "change_from_the_undoped_film_in_the_top's_vacuum_over_the_bottom's_eV": {"r²SCAN+rVV10": -1.19, "r²SCAN": -1.2, "PBEsol": -1.11, "LDA": -1.12}, "the_film's_own_edges_eV": {"r²SCAN+rVV10": {"top": {"ionisation_energy": 5.94, "electron_affinity": 3.99}, "bottom": {"ionisation_energy": 7.13, "electron_affinity": 5.18}, "gap": 1.95}, "one-shot HSE06": {"top": {"ionisation_energy": 6.6, "electron_affinity": 3.69}, "bottom": {"ionisation_energy": 7.79, "electron_affinity": 4.87}, "gap": 2.92}}, "r²SCAN+rVV10_sites": [{"what": "N", "depth_under_the_top_layer_A": 3.65, "as": "1 N on 4 cations at 1.90 Å, -1.62 e"}, {"what": "O vacancy", "depth_under_the_top_layer_A": 3.56, "distances_to_those_before_A": [4.06]}, {"what": "N", "depth_under_the_top_layer_A": 3.52, "distances_to_those_before_A": [3.07, 2.28], "as": "1 N on 4 cations at 1.94 Å, -1.53 e"}]}, "in the middle": {"search": "PET-MAD relaxed 868 starts, of which 4 left the phase, and r²SCAN+rVV10 relaxed 4. The others ended +0.88, +0.96 and +1.04 eV from this one.", "r²SCAN+rVV10_change_in_the_bonds_far_from_them_A": 0.03, "that_change_in_each_layer_from_the_top_A": [0.02, 0.04, 0.23, 1.34, 0.12, 0.03], "solution_energy_eV_per_N": {"r²SCAN+rVV10": 2.4, "r²SCAN": 2.276, "PBEsol": 1.945, "LDA": 2.253, "one-shot HSE06": 2.031, "methods_agree_on_the_sign": "yes"}, "change_from_the_undoped_film_in_the_top's_vacuum_over_the_bottom's_eV": {"r²SCAN+rVV10": -1.26, "r²SCAN": -1.27, "PBEsol": -1.19, "LDA": -1.2}, "the_film's_own_edges_eV": {"r²SCAN+rVV10": {"top": {"ionisation_energy": 5.51, "electron_affinity": 4.34}, "bottom": {"ionisation_energy": 6.77, "electron_affinity": 5.6}, "gap": 1.18}, "one-shot HSE06": {"top": {"ionisation_energy": 6.19, "electron_affinity": 4.03}, "bottom": {"ionisation_energy": 7.45, "electron_affinity": 5.29}, "gap": 2.16}}, "r²SCAN+rVV10_sites": [{"what": "N", "depth_under_the_top_layer_A": 9.58, "as": "1 N on 4 cations at 1.94 Å, -1.57 e"}, {"what": "N", "depth_under_the_top_layer_A": 7.49, "distances_to_those_before_A": [3.11], "as": "1 N on 4 cations at 1.90 Å, -1.62 e"}, {"what": "O vacancy", "depth_under_the_top_layer_A": 7.57, "distances_to_those_before_A": [3.73, 3.28]}]}}, "r²SCAN+rVV10_structure_with_the_dopants_in_the_top_layer": {"cell_A": [[6.084, 0.0, 0.0], [0.0, 5.813, 0.0], [0.0, 0.0, 30.2]], "fractional_positions": {"N": "0.7494 0.6830 0.7678; 0.2494 0.3307 0.7634", "O": "0.7493 0.2315 0.7592; 0.4953 0.9712 0.6963; 0.0036 0.9713 0.6963; 0.5009 0.4861 0.6895; 0.9981 0.4861 0.6895; 0.2495 0.2075 0.6317; 0.7494 0.2064 0.6264; 0.7495 0.7626 0.6247; 0.2495 0.7678 0.6239; 0.0006 0.9666 0.5642; 0.4986 0.9665 0.5642; 0.0003 0.5179 0.5617; 0.4990 0.5179 0.5617; 0.2496 0.2357 0.4979; 0.7497 0.2357 0.4979; 0.7496 0.7482 0.4945; 0.2496 0.7482 0.4942; 0.9995 0.4655 0.4304; 0.4997 0.4655 0.4304; 0.9995 0.0184 0.4284; 0.4997 0.0184 0.4284; 0.2496 0.2178 0.3678; 0.7496 0.2178 0.3677; 0.2496 0.7752 0.3659; 0.7496 0.7751 0.3659; 0.4995 0.4908 0.3039; 0.9995 0.4908 0.3039; 0.4994 0.9972 0.2967; 0.9995 0.9972 0.2967; 0.7494 0.7102 0.2328; 0.2494 0.7102 0.2328; 0.7494 0.2786 0.2322; 0.2494 0.2785 0.2322", "Ga": "0.5277 0.4655 0.7555; 0.9711 0.4654 0.7554; 0.7494 0.9455 0.7337; 0.2494 0.1103 0.7190; 0.2495 0.5008 0.6562; 0.7495 0.4832 0.6554; 0.5016 0.9995 0.6315; 0.9973 0.9995 0.6315; 0.7496 0.7274 0.5584; 0.2497 0.7288 0.5580; 0.9994 0.2413 0.5323; 0.4999 0.2413 0.5323; 0.9993 0.7422 0.4598; 0.5000 0.7422 0.4598; 0.2496 0.2550 0.4341; 0.7496 0.2549 0.4341; 0.9996 0.9821 0.3612; 0.4996 0.9821 0.3612; 0.2495 0.4969 0.3378; 0.7495 0.4970 0.3378; 0.7494 0.9951 0.2614; 0.2494 0.9951 0.2614; 0.4994 0.4939 0.2412; 0.9994 0.4939 0.2412"}}, "notes_on_the_results": {"doubts": ["PET-MAD hasn't shown that the film with the dopants in the middle returns to its phase with the host's own atoms put back, so its values may include a lasting rearrangement of the host."]}, "run_times": ["a crystal's r²SCAN+rVV10 relaxation in VASP, with steps from PET-MAD (10 atoms): 616 s on 16 vCPUs (AMD EPYC).", "a search of the faces with the learned potential PET-MAD, 4 runs (30 to 60 atoms): 108 to 244 s each on 16 vCPUs (AMD EPYC).", "a film's r²SCAN+rVV10 relaxation in VASP, with steps from PET-MAD (30 atoms): 714 s on 16 vCPUs (Intel Xeon).", "a film's r²SCAN+rVV10 relaxation in VASP, with steps from PET-MAD, 9 runs (59 to 60 atoms): 800 to 1,512 s each on 32 vCPUs (AMD EPYC, Intel Xeon).", "a search of the dopants' sites with the learned potential PET-MAD, 12 runs (59 atoms): 125 to 852 s each on 32 vCPUs (AMD EPYC, Intel Xeon).", "a film's single points in VASP, in r²SCAN+rVV10, r²SCAN, PBEsol and the LDA, with Bader's charges by critic2, 4 runs (59 to 60 atoms): 995 to 1,511 s each on 32 vCPUs (AMD EPYC).", "a film's one-shot HSE06 single point in VASP, after one in r²SCAN+rVV10, 4 runs (59 to 60 atoms): 2,027 to 2,741 s each on 32 vCPUs (AMD EPYC).", "a crystal's single points in VASP, in r²SCAN+rVV10, r²SCAN, PBEsol and the LDA, with Bader's charges by critic2 (20 atoms): 349 s on 16 vCPUs (AMD EPYC).", "a crystal's one-shot HSE06 single point in VASP, after one in r²SCAN+rVV10 (20 atoms): 770 s on 16 vCPUs (AMD EPYC).", "a molecule's r²SCAN+rVV10 relaxation in VASP, and its single points in the other functionals, 2 runs (3 to 4 atoms): 344 to 457 s each on 16 vCPUs (AMD EPYC, Intel Xeon)."]}